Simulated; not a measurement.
{"formula": "MgNpBr6", "space_group": "C2/m", "property": "altermagnetism and spin splitting", "method": {"name": "r²SCAN+rVV10", "program": "dft", "known_error": "Its classing of a given order agreed with a second analysis for all 137 antiferromagnets in our tests, so it is as sure as the calculated order and structure."}, "notes": ["The values leave out spin–orbit coupling.", "The remaining notes are on the crystal's structure and ground state.", "A partly filled 5f shell has several states in r²SCAN, and a calculation can end in one that is up to 0.1 eV per atom above the lowest, with another gap and another ranking of the magnetic orders.", "The moments on neptunium are the spins alone, without the orbital moment, which opposes the spin and is usually as large or larger. The real moments on neptunium, and their order, may be quite different, or they may vanish.", "r²SCAN puts the filled 5f levels of neptunium too high and the empty ones too low, so the real gap may be much wider than r²SCAN's, as it was by 1.5 to 2 eV in our tests of three dioxides.", "r²SCAN+rVV10 can choose the wrong magnetic order, or give one to a crystal that really has none."], "values": {"is_altermagnet": false, "largest_spin_moment_within_a_sphere_μB": 2.96}, "structure": {"cell": {"a": 6.722, "b": 11.662, "c": 6.722, "beta": 108.54}, "sites": [["Mg", "2a", 0, 0, 0], ["Np", "2d", 0, 0.5, 0.5], ["Br", "4i", 0.2507, 0, 0.7518], ["Br", "8j", 0.2381, 0.161, 0.2403]], "relaxed_in": "r²SCAN+rVV10", "starting_structure": "a calculated one from the Alexandria database"}, "ground_state": {"method": "r²SCAN+rVV10", "program": "dft", "energy_above_hull_meV_per_atom": 20, "magnetic_order": "antiferromagnetic"}, "notes_on_the_results": {"notes": ["In the calculated order, spins are opposed in 3/4 of the Np–Np pairs at 6.73 Å and in none at 7.85 Å. The real crystal's pattern can be another.", "It isn't an altermagnet, since a translation takes one spin's atoms to the other's, which makes the two spins' bands the same at every k-point. None of the orders that were searched is one."]}}